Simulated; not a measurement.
{"formula": "Cd4TeSe2S", "space_group": "I-42m", "property": "surface energy and band edges", "of": {"face": "(0 0 1)", "terminations": ["half a plane of Cd, with 2 Se at 1.51 Å beneath it as cut", "half a plane of Cd, with TeS at 1.55 Å beneath it as cut"]}, "method": {"name": "r²SCAN+rVV10 on a slab, with HSE06 for the band edges that are marked so", "program": "dft", "known_error": "In our tests on ten faces, ionisation energies were on average 0.4 eV off in HSE06 and 0.8 in r²SCAN, and up to 1.1 and 1.7 too low (MgO), and seven faces' affinities 0.3 and 0.4 eV off on average, and up to 0.9 and 1.2; the surface energy is untested."}, "notes": ["The cut leaves half of one plane on each side, and a face that ends in a whole plane can have very different values.", "The cut breaks 5.3 Cd–Se (2.65 Å), 2.6 Cd–S (2.54 Å) and 2.6 Cd–Te (2.80 Å) bonds per nm², for the two new faces together.", "The slab's two sides differ, so its energy and stress are their means, and any pair of numbers is in the order of the terminations.", "The slab is bare and stoichiometric. A learned potential (PET-OMat) chose its cut and starting positions, from which r²SCAN+rVV10 relaxed it, with its middle held. A reconstruction may have been missed.", "The remaining notes are on the crystal's structure and ground state.", "Without spin–orbit coupling, a narrow gap in r²SCAN+rVV10 of a compound of Sb, Te, Hg or Tl can be too wide as well as too narrow.", "With spin–orbit coupling a gap in r²SCAN+rVV10 is usually too narrow, so it needn't be nearer the real one than the gap without."], "caution": "Some of these results are doubtful; see the notes after them.", "structure": {"cell": {"a": 6.148, "c": 12.239}, "sites": [["Cd", "8i", 0.2318, 0.2318, 0.6266], ["Te", "2a", 0, 0, 0], ["Se", "4d", 0, 0.5, 0.25], ["S", "2b", 0, 0, 0.5]], "relaxed_in": "r²SCAN+rVV10", "starting_structure": "a calculated one from the Alexandria database", "slab": {"atoms": 32, "thickness_A": 24.5, "surface_cell": {"a": 6.15, "b": 6.15, "gamma": 90.0}}}, "values": {"mean_surface_energy_J_per_m2": 0.56, "ionisation_energy_eV": [5.61, 5.54], "electron_affinity_eV": [4.53, 4.46], "ionisation_energy_hse06_eV": [5.87, 5.8], "electron_affinity_hse06_eV": [4.31, 4.24], "mean_tensile_surface_stress_averaged_over_directions_N_per_m": 0.1, "outer_atoms_move_out_from_slab_middle_A": [{"Cd": -1.31}, {"Cd": -1.36}]}, "ground_state": {"method": "r²SCAN+rVV10", "program": "dft", "energy_above_hull_meV_per_atom": 11, "magnetic_order": "none"}, "notes_on_the_results": {"notes": ["Relaxing moves Cd atoms by up to 1.4 Å, so the values are of a face that has rearranged, and may no longer end as it was cut.", "The values leave out spin–orbit coupling, which takes the crystal's gap from 1.08 to 0.96 eV, and can move both band edges."]}, "run_times": {"this_property": ["The learned potential PET-OMat, first guess at the structure, which DFT may not use (8 atoms): 9 s on 4 vCPUs (AMD EPYC).", "The learned potential PET-OMat, screening and relaxations of candidate slabs, 3 runs (at most 128 atoms): from 41 s (1 face) to 5.3 min (13 faces) on 16 vCPUs (Intel Xeon), summing to 7.0 min.", "r²SCAN+rVV10 relaxation in a fixed cell, 3 runs (cell with vacuum): from 66 s (24 atoms, 9 k-points, 6 steps) to 1.9 min (40 atoms, 3 k-points, 5 steps) on 4 vCPUs (Intel Xeon 6975P-C), summing to 4.7 min.", "r²SCAN+rVV10 relaxation in a fixed cell, 3 runs (cell with vacuum): from 36 s (32 atoms, 9 k-points, 5 steps) to 66 s (64 atoms, 3 k-points, 5 steps) on 16 vCPUs (AMD EPYC), summing to 2.7 min.", "r²SCAN+rVV10 single point, 11 runs: from 5 s (8 atoms, 4×4×4 k-mesh) to 2.5 min (40 atoms, 8 k-points, cell with vacuum) on 4 vCPUs, summing to 11 min.", "r²SCAN+rVV10 single point, 3 runs (cell with vacuum): from 18 s (24 atoms, 16 k-points) to 58 s (64 atoms, 8 k-points) on 16 vCPUs (AMD EPYC), summing to 1.8 min.", "r²SCAN+rVV10 single point with band energies, 3 runs (cell with vacuum): from 46 s (32 atoms, 16 k-points, bands at 13 k-points) to 3.1 min (64 atoms, 8 k-points, bands at 14 k-points) on 16 vCPUs (AMD EPYC), summing to 5.1 min.", "r²SCAN+rVV10 single point with band energies, 2 runs (8 atoms, bands at 1 k-point): 9 s (32 k-points) and 11 s (75 k-points) on 4 vCPUs (Intel Xeon Platinum 8488C).", "HSE06 single point (8 atoms, 75 k-points): 22 s on 16 vCPUs (AMD EPYC).", "HSE06 single point (40 atoms, 2 k-points, cell with vacuum): 11 min on 32 vCPUs (Intel Xeon).", "HSE06 single point, 2 runs (24 atoms, 4 k-points, cell with vacuum): 5.4 to 11 min each on 16 vCPUs.", "Together these used 16 vCPU-hours.", "These runs were for 3 cuts of its faces together."]}}